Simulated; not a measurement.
{"formula": "ZnS", "space_group": "P3m1", "property": "Bader charges", "method": {"name": "r²SCAN, with Bader's analysis of the density", "program": "our DFT code", "known_error": "In our tests on over 100 crystals, our DFT code's and VASP's mean charges of an element differed by 0.01 e in the median, and by about 0.3 e at most, in perchlorates, where our DFT code's match a calculation with all the electrons."}, "notes": ["A Bader charge is not an oxidation state: in a salt it's usually smaller, and in an alloy it also counts how the atoms share the space.", "Our own script averages the atoms' charges, and gives any maximum of the density on a bond between two like atoms of a non-metal or metalloid to those atoms.", "The remaining notes are on the crystal's structure and ground state.", "The gap in r²SCAN is typically 20 to 30% too narrow, by our tests."], "structure": {"cell": {"a": 3.81, "c": 56.066}, "sites": [["Zn", "1a", 0, 0, 0], ["Zn", "1a", 0, 0, 0.1112], ["Zn", "1a", 0, 0, 0.2223], ["Zn", "1a", 0, 0, 0.3335], ["Zn", "1a", 0, 0, 0.4446], ["Zn", "1a", 0, 0, 0.5558], ["Zn", "1a", 0, 0, 0.667], ["Zn", "1a", 0, 0, 0.8335], ["Zn", "1b", "1/3", "2/3", 0.0556], ["Zn", "1b", "1/3", "2/3", 0.2779], ["Zn", "1b", "1/3", "2/3", 0.5002], ["Zn", "1b", "1/3", "2/3", 0.7225], ["Zn", "1b", "1/3", "2/3", 0.889], ["Zn", "1c", "2/3", "1/3", 0.1667], ["Zn", "1c", "2/3", "1/3", 0.389], ["Zn", "1c", "2/3", "1/3", 0.6114], ["Zn", "1c", "2/3", "1/3", 0.778], ["Zn", "1c", "2/3", "1/3", 0.9445], ["S", "1a", 0, 0, 0.0416], ["S", "1a", 0, 0, 0.1528], ["S", "1a", 0, 0, 0.2639], ["S", "1a", 0, 0, 0.3751], ["S", "1a", 0, 0, 0.4862], ["S", "1a", 0, 0, 0.5974], ["S", "1a", 0, 0, 0.7086], ["S", "1a", 0, 0, 0.8751], ["S", "1b", "1/3", "2/3", 0.0973], ["S", "1b", "1/3", "2/3", 0.3196], ["S", "1b", "1/3", "2/3", 0.5419], ["S", "1b", "1/3", "2/3", 0.7641], ["S", "1b", "1/3", "2/3", 0.9306], ["S", "1c", "2/3", "1/3", 0.2084], ["S", "1c", "2/3", "1/3", 0.4307], ["S", "1c", "2/3", "1/3", 0.6531], ["S", "1c", "2/3", "1/3", 0.8196], ["S", "1c", "2/3", "1/3", 0.9861]], "relaxed_in": "r²SCAN", "starting_structure": "a calculated one from the Materials Project"}, "values": {"mean_charges_e": {"Zn": 0.97, "S": -0.97}, "mean_basin_volumes_Å3": {"Zn": 13.1, "S": 26.0}}, "ground_state": {"method": "r²SCAN", "program": "our DFT code", "energy_above_hull_meV_per_atom": 0, "magnetic_order": "none"}, "run_times": {"this_property": ["Our DFT code, r²SCAN single point with Bader charges (36 atoms, 100 k-points): 27 s on 16 vCPUs (AMD EPYC)."]}}